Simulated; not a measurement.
{"material": "TiRu on β-Ga₂O₃(100)", "family": "contacts to zinc oxide and gallium oxide", "design": {"semiconductor": "beta-Ga2O3", "face": "(100)", "contact": "TiRu"}, "name": "TiRu on β-Ga₂O₃(100)", "semiconductor": "beta-Ga2O3", "semiconductor_face": "(100)", "contact": "TiRu", "contact_structure": "relaxed from COD 1537946", "contact_space_group": "Pm-3m", "spin": "none, so any magnetic order is left out", "terminating_element": null, "segregated_element": null, "method": "Periodic cells of alternating semiconductor and contact, each with two interfaces and its own orientation of the contact, which takes the strain. The learned potential PET-MAD chose each cell's endings and arrangement. The DFT code then relaxed all but the semiconductor's middle in r²SCAN (PAW, 480 eV). A barrier joins r²SCAN's Fermi level to the bulk's HSE06 band edges through the electrostatic potential in that middle. It and the interface energy are means of the cell's two interfaces. The interface energy is against the bulk semiconductor and the strained contact, whose strain energy is the learned potential's, at the chemical potentials given, which are in the middle of any range that is left free, and against the pure element for any added atoms. That with no reservoir has each cell at the potentials that favour it least, of those that the two crystals allow. A relaxation has settled once its forces are under 0.12 eV/Å and the next step promises under 0.03 eV, or once they are under 0.35 eV/Å and two steps have gained under 0.03 eV.", "check_against_measurements": {"summary": "This method failed its comparison with measurements on such contacts. Against published electron barriers of 28 contacts on ZnO and β-Ga₂O₃, it was 0.57 eV off (root mean square), and 0.28 eV too low on average. The difference between two contacts was 0.75 eV off, which is worse than the 0.25 eV of predicting none, as it makes barriers vary with the metal far more than measured ones do. Compounds and interface energies are unchecked. That comparison came before the search was made to favour stoichiometric faces, and a rerun of most of its cases was still worse than predicting none. The calculated gaps of ZnO and β-Ga₂O₃ are only 2.50 and 4.19 eV, against a measured 3.35 (as quoted in Allen's thesis, University of Canterbury, 2008) and 4.88 (as quoted by Mock et al., Physical Review B 96, 245205, 2017), so hole barriers are probably too low. So these values are this method's, and aren't known to be a real contact's.", "properties": {}}, "notes": ["every interface is clean and at 0 K; the search lets the outer 3 to 4 Å of each crystal mix, which for a reactive metal can take up most or all of the contact, as that may be only 11 Å thick", "the search is short and can miss the lowest arrangement, and the barriers have no image lowering or band bending", "the k-mesh is shifted to leave out the zone's centre, so states at a band's very edge aren't sampled; a negative barrier means that the Fermi level lies in the band, and its size is rough", "in choosing the cells, any more or less O than a stoichiometric face has was priced at whichever end of the semiconductor's range of chemical potentials favours it least"], "caution": "Some of these results are doubtful; see the notes after them.", "electron_barrier_eV": -0.01, "hole_barrier_eV": 4.19, "hse06_band_gap_eV": 4.19, "interface_energy_J_per_m2": -3.14, "interface_energy_with_no_reservoir_J_per_m2": 0.19, "values_are": "means over the cells", "cells_without_a_result": 0, "barrier_standard_error_eV": 0.27, "barrier_standard_error_is": "from the 0.27 eV by which such a contact's cells usually scatter", "chemical_potentials_against_the_elements_eV": {"Ga": -2.61, "O": -1.74, "Ti": -0.85, "Ru": -0.85}, "cells": [{"contact_face": "(100)", "contact_strains_percent": [-0.9, -5.3], "area_angstrom2": 35.3, "formula": "Ga31O53Ru16Ti20", "electron_barrier_eV": -0.01, "hole_barrier_eV": 4.19, "interface_energy_J_per_m2": -3.14, "rough_electron_barriers_at_the_semiconductors_upper_and_lower_faces_from_the_field_in_its_middle_eV": [0.05, -0.06], "k_mesh": [6, 4, 1], "largest_force_eV_per_angstrom": 0.042, "relaxation_settled": true, "thickest_mixed_layer_angstrom": 1.5, "contact_atoms": 36, "contact_atoms_over_3.6_angstrom_from_the_semiconductors": 22, "structure_from_the_learned_potential": {"lattice_angstrom": [[0.0, 5.808, 0.0], [-6.077, 0.0, 0.0], [-1.525, -1.457, 39.014]], "species": ["Ti", "Ti", "Ti", "Ti", "Ru", "Ru", "Ru", "Ru", "Ti", "Ti", "Ti", "Ti", "O", "Ti", "O", "O", "O", "O", "Ga", "Ga", "Ga", "O", "O", "O", "O", "Ga", "Ga", "Ga", "Ga", "O", "O", "O", "O", "O", "O", "O", "O", "Ga", "Ga", "Ga", "Ga", "O", "O", "O", "O", "Ga", "Ga", "Ga", "Ga", "O", "O", "O", "O", "O", "O", "O", "O", "Ga", "Ga", "Ga", "Ga", "O", "O", "O", "O", "Ga", "Ga", "Ga", "Ga", "O", "O", "O", "O", "O", "O", "O", "O", "Ga", "Ga", "Ga", "Ga", "O", "O", "O", "O", "Ga", "Ga", "Ga", "Ga", "O", "O", "O", "O", "O", "O", "O", "O", "Ti", "Ti", "Ti", "Ru", "Ru", "Ru", "Ru", "Ti", "Ti", "Ti", "Ti", "Ru", "Ru", "Ru", "Ru", "Ti", "Ti", "Ti", "Ti", "Ru", "Ru", "Ru", "Ru"], "cartesian_positions_angstrom": [[-4.537, 4.362, -16.315], [-1.521, 1.466, -16.318], [-4.537, 1.467, -16.314], [-1.521, 4.362, -16.314], [0.006, 0.009, -14.879], [-3.03, 2.913, -14.732], [-3.031, 0.009, -14.694], [0.008, 2.914, -14.695], [-1.477, 1.455, -13.104], [-1.481, 4.378, -13.099], [-4.583, 1.456, -13.099], [-4.583, 4.376, -13.099], [0.006, 0.009, -12.796], [-6.074, 2.913, -11.042], [-1.487, 1.536, -11.03], [-4.578, 1.536, -11.028], [-1.486, 4.297, -11.014], [-4.582, 4.296, -11.012], [-3.036, 2.916, -10.96], [-1.507, 0.015, -9.958], [-4.565, 0.015, -9.958], [-3.037, 2.898, -9.036], [-3.036, 0.048, -8.998], [-6.076, 2.897, -8.998], [0.002, 0.053, -8.971], [-1.516, 2.91, -7.916], [-4.558, 2.91, -7.916], [-3.038, 5.739, -7.021], [0.0, 5.73, -7.019], [-4.549, 4.522, -7.045], [-1.525, 4.522, -7.045], [-4.548, 1.338, -6.923], [-1.526, 1.338, -6.923], [-3.037, 0.148, -5.075], [0.001, 0.147, -5.08], [-3.038, 2.77, -4.931], [0.0, 2.77, -4.931], [-1.519, 1.561, -4.864], [-4.557, 1.561, -4.864], [-3.038, 4.38, -4.054], [0.0, 4.38, -4.054], [-1.519, 4.423, -3.02], [-4.557, 4.423, -3.02], [-1.519, 1.426, -2.931], [-4.557, 1.426, -2.931], [0.0, 1.469, -1.897], [-3.038, 1.469, -1.897], [-1.519, 4.288, -1.087], [-4.557, 4.288, -1.087], [0.0, 3.079, -1.02], [-3.038, 3.079, -1.02], [0.0, 5.69, -0.913], [-3.038, 5.69, -0.913], [-1.519, 4.504, 0.913], [-4.557, 4.504, 0.913], [-1.519, 1.308, 1.02], [-4.557, 1.308, 1.02], [0.0, 0.099, 1.087], [-3.038, 0.099, 1.087], [-1.519, 2.918, 1.897], [-4.557, 2.918, 1.897], [0.0, 2.961, 2.931], [-3.038, 2.961, 2.931], [0.0, 5.772, 3.02], [-3.038, 5.772, 3.02], [-4.557, 0.006, 4.054], [-1.519, 0.006, 4.054], [0.0, 2.826, 4.864], [-3.038, 2.826, 4.864], [-4.557, 1.616, 4.931], [-1.519, 1.616, 4.931], [-4.56, 4.234, 5.075], [-1.516, 4.234, 5.075], [-3.038, 3.048, 6.907], [0.0, 3.049, 6.917], [-3.039, 5.643, 7.007], [-0.001, 5.652, 7.02], [-4.561, 4.445, 7.04], [-1.518, 4.445, 7.04], [-3.038, 1.454, 7.835], [0.001, 1.461, 7.858], [-1.531, 1.463, 8.913], [-4.545, 1.462, 8.914], [-4.555, 4.348, 9.023], [-1.522, 4.348, 9.023], [-3.038, 4.402, 10.025], [-0.001, 4.336, 10.041], [-1.493, 1.515, 10.808], [-4.585, 1.516, 10.809], [-0.001, 2.718, 10.912], [-3.039, 0.183, 11.019], [-3.038, 2.81, 11.057], [-0.001, 0.109, 11.071], [-4.475, 1.389, 12.861], [-1.6, 1.39, 12.863], [-1.612, 4.425, 12.917], [-4.466, 4.425, 12.919], [-0.001, 5.724, 13.192], [-3.038, 5.807, 13.2], [-3.036, 2.958, 13.198], [-4.557, 1.459, 14.983], [-1.514, 1.458, 14.986], [-1.519, 4.361, 15.004], [-4.55, 4.36, 15.005], [-3.034, 5.818, 16.443], [-6.073, 2.906, 16.469], [-6.073, 5.814, 16.483], [-3.034, 2.906, 16.496], [-4.555, 4.358, 18.047], [-1.513, 4.358, 18.05], [-4.555, 1.455, 18.039], [-1.513, 1.455, 18.041], [-3.033, 2.908, 19.589], [-6.073, 2.908, 19.582], [-3.033, 5.81, 19.578], [-6.073, 5.81, 19.587], [-4.553, 4.359, 21.148], [-1.515, 4.359, 21.139], [-4.553, 1.455, 21.142], [-1.515, 1.455, 21.15]]}, "structure_relaxed_in_r2scan": {"lattice_angstrom": [[0.0, 5.808, 0.0], [-6.077, 0.0, 0.0], [-1.518, -1.471, 38.796]], "species": ["Ti", "Ti", "Ti", "Ti", "Ru", "Ru", "Ru", "Ru", "Ti", "Ti", "Ti", "Ti", "O", "Ti", "O", "O", "O", "O", "Ga", "Ga", "Ga", "O", "O", "O", "O", "Ga", "Ga", "Ga", "Ga", "O", "O", "O", "O", "O", "O", "O", "O", "Ga", "Ga", "Ga", "Ga", "O", "O", "O", "O", "Ga", "Ga", "Ga", "Ga", "O", "O", "O", "O", "O", "O", "O", "O", "Ga", "Ga", "Ga", "Ga", "O", "O", "O", "O", "Ga", "Ga", "Ga", "Ga", "O", "O", "O", "O", "O", "O", "O", "O", "Ga", "Ga", "Ga", "Ga", "O", "O", "O", "O", "Ga", "Ga", "Ga", "Ga", "O", "O", "O", "O", "O", "O", "O", "O", "Ti", "Ti", "Ti", "Ru", "Ru", "Ru", "Ru", "Ti", "Ti", "Ti", "Ti", "Ru", "Ru", "Ru", "Ru", "Ti", "Ti", "Ti", "Ti", "Ru", "Ru", "Ru", "Ru"], "cartesian_positions_angstrom": [[-4.545, 4.367, -16.158], [-1.532, 1.476, -16.162], [-4.544, 1.477, -16.156], [-1.532, 4.366, -16.155], [0.0, 0.018, -14.74], [-3.038, 2.922, -14.515], [-3.038, 0.018, -14.576], [-0.0, 2.922, -14.538], [-1.469, 1.441, -13.017], [-1.47, 4.404, -13.01], [-4.606, 1.44, -13.016], [-4.607, 4.404, -13.011], [0.0, 0.018, -12.634], [-6.076, 2.92, -11.145], [-1.564, 1.56, -10.974], [-4.513, 1.56, -10.974], [-1.563, 4.284, -10.961], [-4.514, 4.284, -10.961], [-3.038, 2.92, -10.894], [-1.523, 0.022, -9.942], [-4.554, 0.021, -9.942], [-3.037, 2.902, -8.942], [-3.038, 0.052, -8.937], [-6.076, 2.896, -8.944], [-0.0, 0.045, -8.95], [-1.501, 2.916, -7.898], [-4.573, 2.916, -7.898], [-3.037, 5.728, -7.009], [0.001, 5.728, -7.014], [-4.555, 4.518, -6.974], [-1.519, 4.518, -6.974], [-4.555, 1.335, -6.875], [-1.519, 1.335, -6.875], [-3.038, 0.159, -5.031], [0.0, 0.159, -5.034], [-3.038, 2.77, -4.931], [0.0, 2.77, -4.931], [-1.519, 1.561, -4.864], [-4.557, 1.561, -4.864], [-3.038, 4.38, -4.054], [0.0, 4.38, -4.054], [-1.519, 4.423, -3.02], [-4.557, 4.423, -3.02], [-1.519, 1.426, -2.931], [-4.557, 1.426, -2.931], [0.0, 1.469, -1.897], [-3.038, 1.469, -1.897], [-1.519, 4.288, -1.087], [-4.557, 4.288, -1.087], [0.0, 3.079, -1.02], [-3.038, 3.079, -1.02], [0.0, 5.69, -0.913], [-3.038, 5.69, -0.913], [-1.519, 4.504, 0.913], [-4.557, 4.504, 0.913], [-1.519, 1.308, 1.02], [-4.557, 1.308, 1.02], [0.0, 0.099, 1.087], [-3.038, 0.099, 1.087], [-1.519, 2.918, 1.897], [-4.557, 2.918, 1.897], [0.0, 2.961, 2.931], [-3.038, 2.961, 2.931], [0.0, 5.772, 3.02], [-3.038, 5.772, 3.02], [-4.557, 0.006, 4.054], [-1.519, 0.006, 4.054], [0.0, 2.826, 4.864], [-3.038, 2.826, 4.864], [-4.557, 1.616, 4.931], [-1.519, 1.616, 4.931], [-4.559, 4.223, 5.033], [-1.517, 4.223, 5.033], [-3.038, 3.045, 6.869], [0.0, 3.047, 6.874], [-3.038, 5.649, 6.939], [0.0, 5.659, 6.952], [-4.56, 4.449, 7.038], [-1.516, 4.449, 7.038], [-3.038, 1.445, 7.824], [0.0, 1.455, 7.847], [-1.529, 1.46, 8.867], [-4.547, 1.46, 8.867], [-4.557, 4.349, 8.977], [-1.519, 4.349, 8.977], [-3.038, 4.388, 10.007], [0.0, 4.338, 10.028], [-1.494, 1.501, 10.799], [-4.582, 1.5, 10.799], [0.0, 2.706, 10.842], [-3.038, 0.182, 10.937], [-3.038, 2.796, 10.982], [0.0, 0.116, 11.009], [-4.444, 1.382, 12.793], [-1.632, 1.382, 12.79], [-1.639, 4.432, 12.852], [-4.435, 4.433, 12.849], [0.001, 5.708, 13.204], [-3.038, 5.798, 13.179], [-3.038, 2.943, 13.186], [-4.567, 1.46, 14.928], [-1.508, 1.46, 14.926], [-1.52, 4.345, 14.941], [-4.556, 4.345, 14.939], [-3.037, 5.809, 16.352], [-6.076, 2.907, 16.406], [-6.076, 5.812, 16.421], [-3.037, 2.895, 16.434], [-4.559, 4.354, 17.988], [-1.516, 4.354, 17.989], [-4.558, 1.451, 17.988], [-1.517, 1.451, 17.99], [-3.036, 2.904, 19.528], [-6.077, 2.905, 19.521], [-3.036, 5.803, 19.506], [-6.077, 5.805, 19.525], [-4.556, 4.355, 21.092], [-1.518, 4.355, 21.082], [-4.556, 1.45, 21.086], [-1.518, 1.45, 21.099]]}}], "notes_on_the_results": {"notes": ["in cell 1 one or more of the contact's atoms have at least four O neighbours, as in their oxide, which the mixed layer's thickness can miss; the barrier is that of this reacted interface", "in cell 1 the two interfaces together hold much more O than the semiconductor's formula gives, as the search could add and remove atoms; a real contact with less O to draw on could have another barrier", "at electron barriers under 0.31 eV the Fermi level is inside r²SCAN's own conduction band, whose electrons may hold the barrier up", "a negative interface energy may mean that the two crystals gain by reacting, or may come from where a free chemical potential was put in its range. The barrier is that of the arrangements found, and another search could give a different one", "the search could add or remove atoms at the chemical potentials given, as if from a reservoir, and the interface energy includes what that gained; had the two crystals been their only source, with pure elements left over, the same cells would give 0.19 J/m², or less if those elements reacted in turn", "the valence edge is the highest level on the k-mesh, without spin–orbit coupling, so the gap and the hole barrier may be a little over this method's converged values"]}, "run_times": ["structure search with the learned potential PET-MAD, 2 runs (120 to 179 atoms): 666 to 842 s each on 16 vCPUs (AMD EPYC).", "r²SCAN relaxation (120 atoms): 127 s on 16 vCPUs (AMD EPYC).", "r²SCAN single point (120 atoms): 379 s on 16 vCPUs (AMD EPYC)."]}